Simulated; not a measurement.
{"formula": "C6H18HgMnN4Sb2Se5", "space_group": "P-1", "property": "magnetic ground state among collinear orders", "method": {"name": "r²SCAN+rVV10", "program": "dft", "known_error": "On insulators without a U in our tests, it told rightly whether a magnet has a net moment or is an antiferromagnet in 124 of 135, missed measured ordered moments by 0.4 μB on average, and gave an order to 9 of 22 that really have none. Its competing phases and elements may have used any of our builds. Put on one zero, their energies agreed within 0.13 meV per atom in nine of ten, but about one magnetic run in fifty ended in another state."}, "notes": ["The moments are spins alone, and a site's is that within a sphere whose radius is about 0.4 of its atom's shortest bond.", "The values with spin–orbit coupling rest on a further run, with no atom moved and the spins started along c. All the others leave it out.", "Without a U, the gap in r²SCAN+rVV10 of a compound with moments on an open d shell can be several times too narrow."], "caution": "Some of these results are doubtful; see the notes after them.", "values": {"magnetic_order": "antiferromagnetic", "kind_of_order_is_decided_in_this_method": true, "net_moment_μB_per_formula_unit": 0.0, "site_moments_μB": {"Mn": [4.1, -4.1]}, "with_spin_orbit": {"sizes_of_spin_moments_μB": {"Mn": 4.1}}, "without_it_on_the_same_k_points": {"sizes_of_spin_moments_μB": {"Mn": 4.1}}, "list_of_orders": [{"order": "spins opposed in all of the Mn–Mn pairs at 5.45 Å, all at 7.37 Å, none at 8.97 Å and none at 9.15 Å", "energy_meV_per_magnetic_atom": -3.0}, {"order": "spins opposed in all of the Mn–Mn pairs at 5.45 Å, all at 7.37 Å, none at 8.97 Å and all at 9.15 Å", "energy_meV_per_magnetic_atom": -3.0}, {"order": "the ground state's order (spins opposed in all of the Mn–Mn pairs at 5.45 Å, all at 7.37 Å, all at 8.97 Å and all at 9.15 Å)", "energy_meV_per_magnetic_atom": -3.0}, {"order": "spins opposed in all of the Mn–Mn pairs at 5.45 Å, all at 7.37 Å, all at 8.97 Å and none at 9.15 Å", "energy_meV_per_magnetic_atom": -3.0}, {"order": "parallel spins", "energy_meV_per_magnetic_atom": 0}]}, "structure": {"cell": {"a": 7.51, "b": 10.675, "c": 12.544, "alpha": 69.18, "beta": 78.74, "gamma": 87.26}, "sites": [["N", "2i", -0.0035, 0.285, 0.2723], ["N", "2i", 0.1364, 0.9587, 0.2467], ["N", "2i", 0.206, 0.2236, 0.083], ["N", "2i", 0.4734, 0.2268, 0.2136], ["H", "2i", -0.0136, 0.1194, 0.0709], ["H", "2i", -0.0008, 0.9383, 0.2695], ["H", "2i", 0.0485, 0.3723, 0.272], ["H", "2i", 0.0404, 0.3645, 0.9806], ["H", "2i", 0.1074, 0.7446, 0.6577], ["H", "2i", 0.1522, 0.7739, 0.8269], ["H", "2i", 0.1399, 0.9039, 0.0983], ["H", "2i", 0.1614, 0.6001, 0.8516], ["H", "2i", 0.1652, 0.4265, 0.0582], ["H", "2i", 0.1766, 0.1372, 0.9582], ["H", "2i", 0.196, 0.8752, 0.2941], ["H", "2i", 0.3431, 0.974, 0.1047], ["H", "2i", 0.3696, 0.6541, 0.9514], ["H", "2i", 0.4038, 0.3322, 0.9347], ["H", "2i", 0.4258, 0.4143, 0.0976], ["H", "2i", 0.4413, 0.8516, 0.7833], ["H", "2i", 0.4666, 0.1719, 0.0191], ["H", "2i", 0.5149, 0.2757, 0.2617], ["Hg", "2i", 0.1628, 0.3332, 0.7202], ["Mn", "2i", 0.2012, 0.1335, 0.286], ["Sb", "2i", 0.2954, 0.574, 0.3793], ["Sb", "2i", 0.4323, 0.1714, 0.5315], ["C", "2i", 0.0722, 0.6863, 0.8362], ["C", "2i", 0.0874, 0.3399, 0.0633], ["C", "2i", 0.1349, 0.1181, 0.0517], ["C", "2i", 0.1952, 0.9814, 0.1216], ["C", "2i", 0.3955, 0.262, 0.0244], ["C", "2i", 0.4889, 0.3214, 0.0929], ["Se", "2i", 0.1301, 0.3423, 0.4951], ["Se", "2i", 0.1661, 0.6195, 0.1917], ["Se", "2i", 0.2463, -0.003, 0.4953], ["Se", "2i", 0.3404, 0.096, 0.7549], ["Se", "2i", 0.4034, 0.5227, 0.6884]], "relaxed_in": "r²SCAN+rVV10", "starting_structure": "a measured one from the Crystallography Open Database"}, "ground_state": {"method": "r²SCAN+rVV10", "program": "dft", "energy_above_hull_meV_per_atom": 70}, "notes_on_the_results": {"notes": ["By their coarse meshes of k-points, the list's energies can be several meV off.", "Spins are opposed in all of the Mn–Mn pairs at 5.45 Å and in all at 7.37 Å. The spins form alternating (001) layers, 4.9 to 6.6 Å apart.", "This is the lowest state found from 16 collinear starts. The list's distances and energies, per Mn, are from rougher runs with fewer k-points, on the structure relaxed from parallel spins. With the full k-points, and relaxed only where that promised a gain, this state lies 3.0 meV per Mn below parallel spins. Relaxing this order promised next to no gain, so its structure is the one to which the parallel start relaxed. The list leaves out further states, from −2.7 up."]}}